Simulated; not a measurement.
{"formula": "Bi2Sn2Se5", "space_group": "P-3m1", "property": "refractive index and optical absorption", "method": {"name": "r²SCAN+rVV10 by independent particles, moved to HSE06's gap, without excitons, local fields, phonons or spin–orbit coupling", "program": "dft", "known_error": "In our test on PbTe, whose gap spin–orbit coupling nearly closes, this method falsely made it a solar cell of 28% efficiency."}, "notes": ["Local fields would lower the index and the absorption most for light polarised perpendicular to its layers. In our tests on four layered semiconductors, that index less the one within the layers was 0.2 to 0.6 too high, so a large birefringence may be half the real one, and a small one many times too small or of the wrong sign. If p, d or f levels of Bi form a band edge, spin–orbit coupling mixes them, which can brighten a weak or forbidden transition, though not one that parity forbids, and can shrink the spread between polarisations.", "The onsets share the error of HSE06's gap. In our tests on 56 compounds of Tl, Pb or Bi, HSE06 without spin–orbit coupling missed the measured gap by 0.5 eV on average, and was usually too wide.", "The remaining notes are on the crystal's structure and ground state.", "Without spin–orbit coupling, the gap in r²SCAN+rVV10 of a compound of Pb, Bi or Po can be far wider than the real one, as it is in PbTe and Bi₂Te₃.", "With spin–orbit coupling a gap in r²SCAN+rVV10 is usually too narrow, so it needn't be nearer the real one than the gap without."], "caution": "Some of these results are doubtful; see the notes after them.", "values": {"refractive_index_at_long_wavelengths": 4.79, "electronic_permittivity": 22.9, "refractive_index_at_589_nm": 5.58, "refractive_index_at_589_nm_by_polarisation": {"across c": 5.36, "along c": 6.21}, "birefringence_at_long_wavelengths": 0.176, "birefringence_at_589_nm": 0.842, "abbe_number": null, "onset_of_direct_absorption_at_1_per_μm_eV": 0.81, "onset_above_band_gap_eV": 0.22, "onset_of_direct_absorption_at_10_per_μm_eV": 1.19, "direct_absorption_at_589_nm_per_μm": 55, "efficiency_of_an_ideal_solar_cell_0.5_μm_thick_by_direct_absorption_percent": 16.7}, "structure": {"cell": {"a": 4.182, "c": 16.697}, "sites": [["Bi", "2c", 0, 0, 0.3261], ["Sn", "2d", "1/3", "2/3", 0.1061], ["Se", "1a", 0, 0, 0], ["Se", "2d", "1/3", "2/3", 0.4173], ["Se", "2d", "1/3", "2/3", 0.7904]], "relaxed_in": "r²SCAN+rVV10", "starting_structure": "a calculated one, made by putting other elements into a structure from the Materials Project or the Crystallography Open Database and relaxing it with the learned potential PET-OMat"}, "ground_state": {"method": "r²SCAN+rVV10", "program": "dft", "energy_above_hull_meV_per_atom": 18, "magnetic_order": "none"}, "notes_on_the_results": {"notes": ["Spin–orbit coupling takes much of HSE06's gap, so this spectrum, which lacks it, may be far from the real one.", "Every transition is moved up by 0.13 eV, which makes the least direct gap 0.59 eV, as in HSE06. That is also its band gap.", "The transition across r²SCAN+rVV10's least direct gap, at Γ, is weak: its Kane energy 2|p|²/m is 0.47 eV, as a mean over polarisations (0.00 across c and 1.4 along c). The first transition at that point whose mean Kane energy is 1 eV or more lies 1.05 eV higher.", "Some polarisation reaches 1 per μm at 0.70 eV, and at 0.83 eV all of them do, a spread of 0.13 eV. By axis, it is first reached at 0.83 eV across c and 0.70 eV along c.", "Up to 8 eV, the mean ε₂, smoothed, has a peak of 38 at 2.6 eV.", "Light of 589 nm lies above the direct gap, so the index there is the real part of a complex one, which we haven't tested and which can change fast with the wavelength. The mean index doesn't rise from 656 nm to 486, where it is 5.60 and 5.19, so it has no Abbe number.", "Sunlight (AM1.5G) offers 62.7 mA/cm² above the band gap of 0.59 eV, of which a film 500 nm thick on a mirror, with no reflection at its front, absorbs 56.7. With only the radiative loss of a perfect absorber with that gap, a film's efficiency would be 16.7%.", "Spin–orbit coupling, which is left out, narrows the least direct gap by 0.36 eV, and may move the onsets by as much. A solar cell's efficiency could be far from this one.", "Spin–orbit coupling may invert these bands, which would make this spectrum's edge false."]}, "run_times": {"this_property": ["HSE06 single point with band energies (9 atoms, 98 k-points, bands at 7 k-points): 48 s on 16 vCPUs (AMD EPYC).", "r²SCAN+rVV10 single point with independent-particle optics, 2 runs (9 atoms, 225 k-points): 33 s (1 k-point for the optics, 13 empty bands) and 5.7 min (46 empty bands) on 4 vCPUs (AMD EPYC).", "Together these used 38 vCPU-minutes."]}}